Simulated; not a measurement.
{"material": "W₂B on Si(001)", "family": "metallic compounds on silicon and germanium", "design": {"semiconductor": "Si", "face": "(001)", "contact": "W2B"}, "name": "W₂B on Si(001)", "semiconductor": "Si", "semiconductor_face": "(001)", "contact": "W2B", "contact_structure": "relaxed from COD 1511333", "contact_space_group": "I4/mcm", "spin": "none, so any magnetic order is left out", "terminating_element": null, "segregated_element": null, "method": "Periodic cells of alternating semiconductor and contact, each with two interfaces and its own orientation of the contact, which takes the strain. The learned potential PET-MAD chose each cell's endings and arrangement. Our DFT code then relaxed all but the semiconductor's middle in r²SCAN (PAW, 480 eV). A barrier joins r²SCAN's Fermi level to the bulk's HSE06 band edges through the electrostatic potential in that middle, with spin–orbit coupling in the valence edge. It and the interface energy are means of the cell's two interfaces. The interface energy is against the bulk semiconductor and the strained contact, whose strain energy is the learned potential's, at the chemical potentials given, which are in the middle of any range that is left free, and against the pure element for any added atoms. That with no reservoir has each cell at the potentials that favour it least, of those that the two crystals allow. A relaxation has settled once its forces are under 0.12 eV/Å and the next step promises under 0.03 eV, or once they are under 0.35 eV/Å and two steps have gained under 0.03 eV.", "check_against_measurements": {"summary": "This method failed its comparison with measurements on such contacts. Against published barriers of 12 compound contacts on Si and Ge, half of them sputtered nitrides and most with one reading, it was 0.30 eV off (root mean square). The difference between two contacts was 0.36 eV off, which is worse than the 0.26 eV of predicting none, and had the right sign in only 7 of 18 pairs that differ by 0.2 eV or more. Three of the nitrides, including the worst miss, had an amorphous layer at the interface, which the calculation lacks, but it fails without them too. SiGe and interface energies are unchecked. So these values are this method's, and aren't known to be a real contact's.", "properties": {}}, "notes": ["every interface is clean and at 0 K; the search lets the outer 3 to 4 Å of each crystal mix, which for a reactive metal can take up most or all of the contact, as that may be only 11 Å thick", "the search is short and can miss the lowest arrangement, and the barriers have no image lowering or band bending", "the k-mesh is shifted to leave out the zone's centre, so states at a band's very edge aren't sampled; a negative barrier means that the Fermi level lies in the band, and its size is rough", "VASP supplied the band edges' small steps from the k-mesh to the true extrema, and the spin–orbit shift"], "electron_barrier_eV": 0.5, "hole_barrier_eV": 0.62, "hse06_band_gap_eV": 1.12, "interface_energy_J_per_m2": 1.6, "interface_energy_with_no_reservoir_J_per_m2": 1.78, "values_are": "means over the cells", "cells_without_a_result": 0, "barrier_standard_error_eV": 0.08, "barrier_standard_error_is": "from the 0.14 eV by which such a contact's cells usually scatter", "chemical_potentials_against_the_elements_eV": {"Si": 0.0, "W": -0.2, "B": -0.4}, "cells": [{"contact_face": "(110)", "contact_strains_percent": [-2.2, -3.0], "area_angstrom2": 88.8, "formula": "B40Si106W71", "electron_barrier_eV": 0.5, "hole_barrier_eV": 0.62, "interface_energy_J_per_m2": 1.56, "rough_electron_barriers_at_the_semiconductors_upper_and_lower_faces_from_the_field_in_its_middle_eV": [0.39, 0.61], "k_mesh": [4, 2, 1], "largest_force_eV_per_angstrom": 0.07, "relaxation_settled": true, "thickest_mixed_layer_angstrom": 0.3, "contact_atoms": 111, "contact_atoms_over_3.6_angstrom_from_the_semiconductors": 70, "structure_from_the_learned_potential": {"lattice_angstrom": [[-7.693, 0.0, 0.0], [-3.846, -11.539, 0.0], [-3.06, -5.718, 38.828]], "species": ["W", "W", "W", "W", "W", "W", "W", "W", "W", "W", "W", "W", "W", "W", "W", "B", "B", "B", "B", "B", "B", "B", "B", "B", "B", "W", "W", "W", "W", "W", "Si", "Si", "Si", "Si", "Si", "Si", "Si", "Si", "Si", "Si", "Si", "Si", "Si", "Si", "Si", "Si", "Si", "Si", "Si", "Si", "Si", "Si", "Si", "Si", "Si", "Si", "Si", "Si", "Si", "Si", "Si", "Si", "Si", "Si", "Si", "Si", "Si", "Si", "Si", "Si", "Si", "Si", "Si", "Si", "Si", "Si", "Si", "Si", "Si", "Si", "Si", "Si", "Si", "Si", "Si", "Si", "Si", "Si", "Si", "Si", "Si", "Si", "Si", "Si", "Si", "Si", "Si", "Si", "Si", "Si", "Si", "Si", "Si", "Si", "Si", "Si", "Si", "Si", "Si", "Si", "Si", "Si", "Si", "Si", "Si", "Si", "Si", "Si", "Si", "Si", "Si", "Si", "Si", "Si", "Si", "Si", "Si", "Si", "Si", "Si", "Si", "W", "Si", "Si", "Si", "Si", "Si", "W", "W", "W", "W", "W", "B", "B", "B", "B", "B", "B", "B", "B", "B", "B", "W", "W", "W", "W", "W", "W", "W", "W", "W", "W", "W", "W", "W", "W", "W", "W", "W", "W", "W", "W", "B", "B", "B", "B", "B", "B", "B", "B", "B", "B", "W", "W", "W", "W", "W", "W", "W", "W", "W", "W", "W", "W", "W", "W", "W", "W", "W", "W", "W", "W", "B", "B", "B", "B", "B", "B", "B", "B", "B", "B", "W", "W", "W", "W", "W"], "cartesian_positions_angstrom": [[-2.971, -1.53, -15.457], [-2.971, -6.143, -15.457], [-6.813, -8.456, -15.451], [-10.659, -10.756, -15.452], [-6.818, -3.837, -15.408], [-5.577, -1.529, -15.328], [-5.577, -6.146, -15.326], [-9.418, -8.449, -15.326], [-5.572, -10.765, -15.326], [-1.73, -3.837, -15.288], [-4.197, -8.471, -14.069], [-8.044, -10.74, -14.068], [-8.052, -1.544, -14.062], [-8.053, -6.128, -14.062], [-4.209, -3.836, -14.048], [-6.157, -7.57, -13.414], [-6.157, -0.107, -13.418], [-10.005, -7.052, -13.408], [-2.312, -0.625, -13.405], [-2.316, -2.454, -13.386], [-2.317, -5.222, -13.386], [-6.161, -9.392, -13.374], [-10.008, -9.824, -13.374], [-6.181, -4.756, -13.352], [-6.181, -2.919, -13.349], [-4.347, -6.146, -12.698], [-4.348, -1.528, -12.698], [-8.188, -8.452, -12.662], [-4.341, -10.762, -12.662], [-8.215, -3.837, -12.591], [-6.766, -1.443, -11.86], [-6.766, -6.231, -11.86], [-6.793, -10.863, -11.793], [-2.948, -8.349, -11.79], [-3.015, -3.838, -11.733], [-3.887, -1.96, -10.275], [-3.885, -5.717, -10.274], [-7.725, -9.278, -10.263], [-3.875, -9.941, -10.262], [-7.713, -5.06, -10.043], [-7.71, -2.617, -10.042], [-9.624, -9.731, -8.919], [-5.778, -9.489, -8.921], [-1.961, -5.762, -8.899], [-1.962, -1.923, -8.9], [-5.744, -2.06, -8.795], [-5.745, -5.62, -8.798], [-5.776, -11.482, -7.567], [-9.622, -7.741, -7.563], [-5.765, -7.621, -7.509], [-5.763, -0.059, -7.506], [-1.971, -3.843, -7.486], [-5.726, -3.841, -7.323], [-7.702, -7.693, -6.153], [-7.725, -3.846, -6.108], [-3.838, -7.681, -6.146], [-3.81, -3.846, -6.049], [-3.835, -0.011, -6.146], [-0.011, 0.002, -6.154], [-7.693, -5.77, -4.76], [-7.693, -1.923, -4.76], [-3.846, -5.77, -4.76], [-3.846, -1.923, -4.76], [-7.693, -9.616, -4.76], [-3.846, -9.616, -4.76], [-5.77, -9.616, -3.4], [-5.77, -5.77, -3.4], [-9.616, -9.616, -3.4], [-1.923, -5.77, -3.4], [-1.923, -1.923, -3.4], [-5.77, -1.923, -3.4], [-5.77, -7.693, -2.04], [-5.77, -3.846, -2.04], [-9.616, -7.693, -2.04], [-1.923, -3.846, -2.04], [-1.923, 0.0, -2.04], [-5.77, 0.0, -2.04], [0.0, 0.0, -0.68], [-3.846, -7.693, -0.68], [-3.846, 0.0, -0.68], [-7.693, -7.693, -0.68], [-7.693, -3.846, -0.68], [-3.846, -3.846, -0.68], [-3.846, -9.616, 0.68], [-3.846, -5.77, 0.68], [-7.693, -9.616, 0.68], [-7.693, -5.77, 0.68], [-7.693, -1.923, 0.68], [-3.846, -1.923, 0.68], [-5.77, -1.923, 2.04], [-9.616, -9.616, 2.04], [-1.923, -1.923, 2.04], [-5.77, -9.616, 2.04], [-5.77, -5.77, 2.04], [-1.923, -5.77, 2.04], [-5.77, 0.0, 3.4], [-9.616, -7.693, 3.4], [-1.923, 0.0, 3.4], [-5.77, -7.693, 3.4], [-5.77, -3.846, 3.4], [-1.923, -3.846, 3.4], [-3.846, -3.846, 4.76], [-3.846, 0.0, 4.76], [-7.693, -3.846, 4.76], [0.0, 0.0, 4.76], [-3.846, -7.693, 4.76], [-7.693, -7.693, 4.76], [-3.853, -1.912, 6.136], [-7.75, -9.619, 6.062], [-7.675, -1.922, 6.15], [-3.814, -9.619, 6.111], [-3.832, -5.768, 6.151], [-7.7, -5.779, 6.135], [-5.819, -9.604, 7.31], [-5.778, -5.826, 7.494], [-1.928, -1.872, 7.494], [-9.588, -9.615, 7.526], [-1.906, -5.711, 7.549], [-5.751, -1.999, 7.552], [-5.791, -11.402, 8.754], [-5.808, -7.817, 8.776], [-9.577, -7.672, 8.901], [-1.898, -3.73, 8.911], [-5.746, -0.036, 8.913], [-5.745, -3.975, 8.922], [-3.902, -10.679, 10.02], [-3.85, -8.279, 10.042], [-3.791, -4.211, 10.245], [-7.655, -3.541, 10.252], [-7.651, -7.738, 10.268], [-7.59, -11.255, 10.273], [-6.02, -0.38, 11.493], [-8.521, -9.502, 11.765], [-4.693, -2.622, 11.786], [-8.614, -5.055, 11.813], [-0.994, -0.412, 11.878], [-4.805, -7.15, 11.877], [-3.364, -9.554, 12.597], [-7.229, -2.619, 12.647], [-3.374, -4.949, 12.678], [-3.414, -0.337, 12.677], [-7.221, -7.232, 12.708], [-5.392, -10.474, 13.366], [-5.388, -8.635, 13.364], [-5.414, -3.991, 13.378], [-1.554, -3.575, 13.386], [-9.257, -8.164, 13.393], [-1.563, -1.752, 13.421], [-9.256, -6.343, 13.42], [-5.412, -5.812, 13.427], [-9.246, -10.902, 13.46], [-5.396, -1.292, 13.518], [-7.358, -9.552, 14.055], [-3.517, -7.255, 14.081], [-3.515, -2.66, 14.086], [-7.368, -4.925, 14.092], [-7.402, -0.302, 14.104], [-9.855, -9.548, 15.307], [-6.015, -2.634, 15.344], [-2.155, -4.944, 15.346], [-5.998, -7.243, 15.341], [-2.166, -0.323, 15.352], [-4.758, -9.554, 15.421], [-0.914, -2.635, 15.458], [-4.761, -4.931, 15.467], [-8.603, -7.25, 15.472], [-4.762, -0.32, 15.496], [-3.416, -2.628, 16.766], [-7.26, -4.941, 16.767], [-3.413, -7.247, 16.761], [-7.263, -9.553, 16.752], [-7.258, -0.32, 16.773], [-9.242, -8.566, 17.411], [-5.394, -10.859, 17.413], [-5.397, -1.643, 17.421], [-1.548, -3.946, 17.417], [-5.392, -6.254, 17.415], [-9.244, -10.535, 17.412], [-1.548, -1.317, 17.418], [-5.396, -3.623, 17.42], [-9.24, -5.935, 17.418], [-5.392, -8.249, 17.41], [-3.524, -9.552, 18.07], [-3.522, -0.319, 18.077], [-7.372, -2.631, 18.075], [-3.523, -4.939, 18.072], [-7.367, -7.251, 18.07], [-8.62, -9.554, 19.466], [-0.928, -0.322, 19.469], [-4.773, -2.63, 19.469], [-8.619, -4.94, 19.468], [-4.773, -7.248, 19.466], [-6.019, -0.321, 19.385], [-2.173, -2.63, 19.381], [-6.019, -4.94, 19.381], [-9.865, -7.247, 19.382], [-6.019, -9.554, 19.382], [-3.423, -0.319, 20.775], [-7.267, -2.63, 20.773], [-3.42, -4.94, 20.772], [-7.269, -7.25, 20.773], [-3.422, -9.554, 20.778], [-9.243, -6.254, 21.431], [-5.394, -8.566, 21.438], [-9.244, -10.859, 21.438], [-1.548, -1.637, 21.43], [-5.394, -3.948, 21.431], [-9.244, -8.25, 21.435], [-5.395, -10.543, 21.438], [-5.397, -1.317, 21.432], [-1.548, -3.624, 21.43], [-5.395, -5.935, 21.429], [-3.53, -7.249, 22.084], [-7.376, -9.554, 22.091], [-7.377, -0.321, 22.085], [-3.53, -2.63, 22.08], [-7.376, -4.941, 22.08]]}, "structure_relaxed_in_r2scan": {"lattice_angstrom": [[-7.693, 0.0, 0.0], [-3.846, -11.539, 0.0], [-3.057, -5.715, 38.818]], "species": ["W", "W", "W", "W", "W", "W", "W", "W", "W", "W", "W", "W", "W", "W", "W", "B", "B", "B", "B", "B", "B", "B", "B", "B", "B", "W", "W", "W", "W", "W", "Si", "Si", "Si", "Si", "Si", "Si", "Si", "Si", "Si", "Si", "Si", "Si", "Si", "Si", "Si", "Si", "Si", "Si", "Si", "Si", "Si", "Si", "Si", "Si", "Si", "Si", "Si", "Si", "Si", "Si", "Si", "Si", "Si", "Si", "Si", "Si", "Si", "Si", "Si", "Si", "Si", "Si", "Si", "Si", "Si", "Si", "Si", "Si", "Si", "Si", "Si", "Si", "Si", "Si", "Si", "Si", "Si", "Si", "Si", "Si", "Si", "Si", "Si", "Si", "Si", "Si", "Si", "Si", "Si", "Si", "Si", "Si", "Si", "Si", "Si", "Si", "Si", "Si", "Si", "Si", "Si", "Si", "Si", "Si", "Si", "Si", "Si", "Si", "Si", "Si", "Si", "Si", "Si", "Si", "Si", "Si", "Si", "Si", "Si", "Si", "Si", "W", "Si", "Si", "Si", "Si", "Si", "W", "W", "W", "W", "W", "B", "B", "B", "B", "B", "B", "B", "B", "B", "B", "W", "W", "W", "W", "W", "W", "W", "W", "W", "W", "W", "W", "W", "W", "W", "W", "W", "W", "W", "W", "B", "B", "B", "B", "B", "B", "B", "B", "B", "B", "W", "W", "W", "W", "W", "W", "W", "W", "W", "W", "W", "W", "W", "W", "W", "W", "W", "W", "W", "W", "B", "B", "B", "B", "B", "B", "B", "B", "B", "B", "W", "W", "W", "W", "W"], "cartesian_positions_angstrom": [[-2.967, -1.535, -15.453], [-2.968, -6.15, -15.454], [-6.81, -8.457, -15.453], [-10.658, -10.768, -15.455], [-6.821, -3.841, -15.439], [-5.604, -1.539, -15.28], [-5.606, -6.147, -15.28], [-9.447, -8.457, -15.282], [-5.604, -10.77, -15.283], [-1.756, -3.843, -15.251], [-4.197, -8.476, -14.046], [-8.044, -10.747, -14.047], [-8.053, -1.541, -14.042], [-8.052, -6.142, -14.042], [-4.214, -3.844, -14.02], [-6.153, -7.588, -13.373], [-6.151, -0.095, -13.373], [-10.0, -7.046, -13.366], [-2.31, -0.637, -13.368], [-2.314, -2.441, -13.34], [-2.314, -5.241, -13.344], [-6.162, -9.386, -13.329], [-10.009, -9.833, -13.335], [-6.191, -4.75, -13.322], [-6.189, -2.93, -13.323], [-4.358, -6.148, -12.704], [-4.358, -1.532, -12.703], [-8.198, -8.45, -12.682], [-4.353, -10.772, -12.684], [-8.244, -3.84, -12.616], [-6.752, -1.46, -11.835], [-6.75, -6.218, -11.834], [-6.78, -10.871, -11.757], [-2.934, -8.342, -11.756], [-3.013, -3.837, -11.704], [-3.894, -1.963, -10.274], [-3.893, -5.718, -10.274], [-7.732, -9.307, -10.264], [-3.883, -9.906, -10.266], [-7.706, -5.083, -10.039], [-7.706, -2.6, -10.042], [-9.629, -9.748, -8.921], [-5.782, -9.476, -8.922], [-1.962, -5.774, -8.902], [-1.963, -1.912, -8.901], [-5.736, -2.065, -8.779], [-5.735, -5.621, -8.779], [-5.77, -11.472, -7.569], [-9.617, -7.753, -7.568], [-5.762, -7.627, -7.498], [-5.761, -0.06, -7.498], [-1.97, -3.844, -7.499], [-5.719, -3.843, -7.31], [-7.705, -7.693, -6.152], [-7.73, -3.846, -6.11], [-3.827, -7.678, -6.147], [-3.797, -3.846, -6.046], [-3.826, -0.015, -6.147], [-0.012, 0.001, -6.153], [-7.693, -5.77, -4.76], [-7.693, -1.923, -4.76], [-3.846, -5.77, -4.76], [-3.846, -1.923, -4.76], [-7.693, -9.616, -4.76], [-3.846, -9.616, -4.76], [-5.77, -9.616, -3.4], [-5.77, -5.77, -3.4], [-9.616, -9.616, -3.4], [-1.923, -5.77, -3.4], [-1.923, -1.923, -3.4], [-5.77, -1.923, -3.4], [-5.77, -7.693, -2.04], [-5.77, -3.846, -2.04], [-9.616, -7.693, -2.04], [-1.923, -3.846, -2.04], [-1.923, 0.0, -2.04], [-5.77, 0.0, -2.04], [0.0, 0.0, -0.68], [-3.846, -7.693, -0.68], [-3.846, 0.0, -0.68], [-7.693, -7.693, -0.68], [-7.693, -3.846, -0.68], [-3.846, -3.846, -0.68], [-3.846, -9.616, 0.68], [-3.846, -5.77, 0.68], [-7.693, -9.616, 0.68], [-7.693, -5.77, 0.68], [-7.693, -1.923, 0.68], [-3.846, -1.923, 0.68], [-5.77, -1.923, 2.04], [-9.616, -9.616, 2.04], [-1.923, -1.923, 2.04], [-5.77, -9.616, 2.04], [-5.77, -5.77, 2.04], [-1.923, -5.77, 2.04], [-5.77, 0.0, 3.4], [-9.616, -7.693, 3.4], [-1.923, 0.0, 3.4], [-5.77, -7.693, 3.4], [-5.77, -3.846, 3.4], [-1.923, -3.846, 3.4], [-3.846, -3.846, 4.76], [-3.846, 0.0, 4.76], [-7.693, -3.846, 4.76], [0.0, 0.0, 4.76], [-3.846, -7.693, 4.76], [-7.693, -7.693, 4.76], [-3.884, -1.91, 6.136], [-7.752, -9.618, 6.052], [-7.688, -1.924, 6.149], [-3.805, -9.612, 6.11], [-3.844, -5.766, 6.152], [-7.717, -5.78, 6.14], [-5.819, -9.592, 7.299], [-5.792, -5.804, 7.498], [-1.952, -1.893, 7.476], [-9.576, -9.587, 7.526], [-1.927, -5.701, 7.555], [-5.781, -2.001, 7.572], [-5.796, -11.415, 8.712], [-5.831, -7.805, 8.764], [-9.582, -7.656, 8.917], [-1.926, -3.724, 8.914], [-5.782, -0.01, 8.891], [-5.769, -3.97, 8.956], [-3.914, -10.718, 10.002], [-3.876, -8.287, 10.027], [-3.801, -4.179, 10.271], [-7.701, -3.578, 10.275], [-7.644, -7.699, 10.29], [-7.555, -11.258, 10.289], [-5.952, -0.317, 11.522], [-8.447, -9.501, 11.745], [-4.687, -2.617, 11.792], [-8.607, -5.121, 11.774], [-0.966, -0.422, 11.845], [-4.77, -7.185, 11.868], [-3.306, -9.593, 12.636], [-7.189, -2.595, 12.67], [-3.338, -4.981, 12.699], [-3.364, -0.322, 12.657], [-7.18, -7.238, 12.724], [-5.377, -10.487, 13.363], [-5.346, -8.656, 13.359], [-5.395, -4.002, 13.338], [-1.528, -3.576, 13.375], [-9.232, -8.182, 13.378], [-1.556, -1.761, 13.389], [-9.241, -6.361, 13.396], [-5.4, -5.822, 13.404], [-9.216, -10.943, 13.488], [-5.364, -1.259, 13.526], [-7.323, -9.562, 14.062], [-3.485, -7.262, 14.082], [-3.493, -2.656, 14.076], [-7.344, -4.92, 14.075], [-7.392, -0.315, 14.108], [-9.812, -9.554, 15.286], [-5.964, -2.636, 15.315], [-2.114, -4.946, 15.312], [-5.953, -7.258, 15.314], [-2.123, -0.332, 15.342], [-4.744, -9.568, 15.48], [-0.903, -2.625, 15.486], [-4.751, -4.944, 15.478], [-8.588, -7.253, 15.483], [-4.752, -0.324, 15.53], [-3.375, -2.632, 16.778], [-7.219, -4.939, 16.761], [-3.371, -7.257, 16.776], [-7.224, -9.561, 16.775], [-7.216, -0.327, 16.784], [-9.221, -8.582, 17.41], [-5.373, -10.881, 17.423], [-5.381, -1.665, 17.42], [-1.53, -3.965, 17.407], [-5.374, -6.27, 17.411], [-9.223, -10.528, 17.417], [-1.522, -1.313, 17.425], [-5.377, -3.616, 17.412], [-9.22, -5.926, 17.408], [-5.373, -8.238, 17.406], [-3.519, -9.559, 18.067], [-3.516, -0.33, 18.084], [-7.365, -2.642, 18.072], [-3.52, -4.947, 18.06], [-7.363, -7.255, 18.062], [-8.62, -9.558, 19.483], [-0.931, -0.328, 19.483], [-4.774, -2.636, 19.483], [-8.621, -4.946, 19.481], [-4.775, -7.254, 19.479], [-5.997, -0.326, 19.383], [-2.154, -2.641, 19.376], [-6.0, -4.949, 19.372], [-9.845, -7.252, 19.375], [-6.0, -9.558, 19.385], [-3.406, -0.322, 20.798], [-7.252, -2.635, 20.791], [-3.406, -4.944, 20.786], [-7.253, -7.251, 20.792], [-3.41, -9.559, 20.795], [-9.246, -6.272, 21.44], [-5.401, -8.586, 21.453], [-9.247, -10.884, 21.449], [-1.552, -1.659, 21.442], [-5.399, -3.969, 21.441], [-9.246, -8.231, 21.446], [-5.399, -10.531, 21.455], [-5.396, -1.308, 21.443], [-1.551, -3.611, 21.444], [-5.396, -5.923, 21.44], [-3.554, -7.254, 22.085], [-7.406, -9.557, 22.098], [-7.401, -0.326, 22.087], [-3.555, -2.638, 22.086], [-7.402, -4.944, 22.084]]}}, {"contact_face": "(001)", "contact_strains_percent": [-2.2, -2.2], "area_angstrom2": 59.2, "formula": "B20Si64W48", "electron_barrier_eV": 0.51, "hole_barrier_eV": 0.61, "interface_energy_J_per_m2": 1.59, "k_mesh": [4, 4, 1], "largest_force_eV_per_angstrom": 0.056, "relaxation_settled": true, "thickest_mixed_layer_angstrom": 0.0, "contact_atoms": 68, "contact_atoms_over_3.6_angstrom_from_the_semiconductors": 44, "structure_from_the_learned_potential": {"lattice_angstrom": [[7.693, 0.0, 0.0], [0.0, 7.693, 0.0], [-0.014, 1.915, 35.663]], "species": ["W", "W", "W", "W", "W", "W", "W", "W", "B", "B", "B", "B", "W", "W", "W", "W", "W", "W", "W", "W", "Si", "Si", "Si", "Si", "Si", "Si", "Si", "Si", "Si", "Si", "Si", "Si", "Si", "Si", "Si", "Si", "Si", "Si", "Si", "Si", "Si", "Si", "Si", "Si", "Si", "Si", "Si", "Si", "Si", "Si", "Si", "Si", "Si", "Si", "Si", "Si", "Si", "Si", "Si", "Si", "Si", "Si", "Si", "Si", "Si", "Si", "Si", "Si", "Si", "Si", "Si", "Si", "Si", "Si", "Si", "Si", "Si", "Si", "Si", "Si", "Si", "Si", "Si", "Si", "W", "W", "W", "W", "W", "W", "W", "W", "B", "B", "B", "B", "W", "W", "W", "W", "W", "W", "W", "W", "B", "B", "B", "B", "W", "W", "W", "W", "W", "W", "W", "W", "B", "B", "B", "B", "W", "W", "W", "W", "W", "W", "W", "W", "B", "B", "B", "B"], "cartesian_positions_angstrom": [[1.934, 5.157, -14.207], [5.78, 1.311, -14.207], [5.781, 6.396, -14.208], [1.934, 2.55, -14.208], [3.231, 7.7, -14.202], [7.077, 3.854, -14.202], [0.638, 7.699, -14.201], [4.484, 3.853, -14.201], [3.857, 5.776, -13.061], [0.01, 1.929, -13.061], [0.012, 5.776, -13.061], [3.858, 1.93, -13.061], [7.135, 7.698, -11.835], [3.289, 3.852, -11.835], [4.423, 7.7, -11.833], [0.576, 3.854, -11.833], [5.782, 5.216, -11.769], [1.935, 1.37, -11.769], [1.934, 6.34, -11.764], [5.78, 2.493, -11.764], [7.698, 5.781, -10.201], [3.852, 1.934, -10.201], [3.855, 5.774, -10.202], [7.701, 1.928, -10.202], [5.778, 5.736, -8.814], [1.932, 1.889, -8.814], [1.932, 5.808, -8.815], [5.778, 1.961, -8.815], [1.925, 3.848, -7.532], [5.771, 7.694, -7.532], [5.771, 3.848, -7.446], [1.925, 7.694, -7.445], [3.832, 3.847, -6.126], [3.864, 0.001, -6.126], [0.017, 3.847, -6.126], [-0.015, 0.0, -6.127], [3.846, 5.77, -4.76], [3.846, 1.923, -4.76], [0.0, 5.77, -4.76], [0.0, 1.923, -4.76], [5.77, 1.923, -3.4], [5.77, 5.77, -3.4], [1.923, 1.923, -3.4], [1.923, 5.77, -3.4], [5.77, 3.846, -2.04], [5.77, 7.693, -2.04], [1.923, 3.846, -2.04], [1.923, 7.693, -2.04], [0.0, 0.0, -0.68], [0.0, 3.846, -0.68], [3.846, 0.0, -0.68], [3.846, 3.846, -0.68], [0.0, 1.923, 0.68], [0.0, 5.77, 0.68], [3.846, 1.923, 0.68], [3.846, 5.77, 0.68], [1.923, 5.77, 2.04], [1.923, 1.923, 2.04], [5.77, 5.77, 2.04], [5.77, 1.923, 2.04], [1.923, 7.693, 3.4], [1.923, 3.846, 3.4], [5.77, 7.693, 3.4], [5.77, 3.846, 3.4], [3.846, 3.846, 4.76], [3.846, 0.0, 4.76], [0.0, 3.846, 4.76], [0.0, 0.0, 4.76], [3.861, 5.769, 6.127], [3.83, 1.923, 6.128], [7.675, 5.769, 6.126], [7.705, 1.922, 6.126], [1.92, 5.765, 7.445], [5.768, 1.918, 7.447], [5.769, 5.764, 7.531], [1.92, 1.918, 7.53], [1.92, 3.877, 8.813], [5.766, 0.03, 8.813], [5.77, 3.804, 8.814], [1.923, 7.65, 8.813], [3.842, 3.836, 10.2], [7.689, 7.682, 10.2], [7.688, 3.845, 10.204], [3.842, 7.691, 10.204], [1.924, 4.4, 11.766], [1.92, 7.125, 11.769], [5.77, 0.554, 11.766], [5.766, 3.278, 11.769], [0.562, 1.916, 11.831], [4.408, 5.763, 11.831], [7.126, 5.763, 11.834], [3.28, 1.917, 11.834], [7.692, 3.839, 13.065], [3.846, 7.685, 13.065], [3.846, 3.84, 13.069], [7.692, 7.686, 13.069], [3.218, 5.766, 14.204], [0.626, 5.763, 14.202], [7.065, 1.919, 14.204], [4.473, 1.917, 14.202], [1.921, 3.221, 14.209], [1.923, 0.616, 14.209], [5.769, 4.462, 14.209], [5.768, 7.067, 14.209], [3.845, 3.841, 15.408], [7.692, 7.687, 15.408], [7.691, 3.841, 15.413], [3.845, 7.688, 15.413], [0.616, 1.918, 16.624], [4.462, 5.765, 16.624], [5.767, 3.225, 16.627], [1.92, 7.071, 16.627], [1.923, 4.46, 16.627], [5.769, 0.614, 16.627], [7.072, 5.767, 16.624], [3.226, 1.92, 16.624], [7.691, 3.842, 17.829], [3.844, 7.688, 17.829], [3.845, 3.842, 17.834], [7.691, 7.689, 17.834], [4.462, 1.92, 19.038], [0.616, 5.766, 19.038], [1.92, 3.225, 19.035], [5.766, 7.072, 19.035], [5.768, 4.461, 19.036], [1.922, 0.615, 19.036], [3.225, 5.768, 19.04], [7.071, 1.921, 19.04], [3.844, 3.843, 20.247], [7.69, 7.69, 20.247], [7.69, 3.843, 20.251], [3.844, 7.69, 20.251]]}, "structure_relaxed_in_r2scan": {"lattice_angstrom": [[7.693, 0.0, 0.0], [0.0, 7.693, 0.0], [-0.007, 1.915, 35.83]], "species": ["W", "W", "W", "W", "W", "W", "W", "W", "B", "B", "B", "B", "W", "W", "W", "W", "W", "W", "W", "W", "Si", "Si", "Si", "Si", "Si", "Si", "Si", "Si", "Si", "Si", "Si", "Si", "Si", "Si", "Si", "Si", "Si", "Si", "Si", "Si", "Si", "Si", "Si", "Si", "Si", "Si", "Si", "Si", "Si", "Si", "Si", "Si", "Si", "Si", "Si", "Si", "Si", "Si", "Si", "Si", "Si", "Si", "Si", "Si", "Si", "Si", "Si", "Si", "Si", "Si", "Si", "Si", "Si", "Si", "Si", "Si", "Si", "Si", "Si", "Si", "Si", "Si", "Si", "Si", "W", "W", "W", "W", "W", "W", "W", "W", "B", "B", "B", "B", "W", "W", "W", "W", "W", "W", "W", "W", "B", "B", "B", "B", "W", "W", "W", "W", "W", "W", "W", "W", "B", "B", "B", "B", "W", "W", "W", "W", "W", "W", "W", "W", "B", "B", "B", "B"], "cartesian_positions_angstrom": [[1.928, 5.162, -14.272], [5.774, 1.316, -14.272], [5.778, 6.385, -14.272], [1.932, 2.539, -14.272], [3.236, 7.699, -14.268], [7.083, 3.852, -14.268], [0.624, 7.695, -14.268], [4.47, 3.848, -14.268], [3.853, 5.774, -13.083], [0.007, 1.927, -13.083], [0.006, 5.774, -13.078], [3.853, 1.927, -13.078], [7.135, 7.697, -11.883], [3.288, 3.851, -11.883], [4.417, 7.696, -11.882], [0.57, 3.85, -11.882], [5.775, 5.202, -11.839], [1.929, 1.355, -11.839], [1.93, 6.345, -11.839], [5.777, 2.499, -11.839], [7.698, 5.774, -10.215], [3.852, 1.928, -10.215], [3.852, 5.773, -10.213], [7.698, 1.927, -10.213], [5.775, 5.744, -8.827], [1.929, 1.898, -8.827], [1.928, 5.797, -8.827], [5.775, 1.951, -8.827], [1.926, 3.847, -7.516], [5.773, 7.694, -7.516], [5.772, 3.847, -7.455], [1.926, 7.694, -7.455], [3.837, 3.847, -6.125], [3.86, 0.0, -6.125], [0.014, 3.847, -6.125], [-0.01, 0.0, -6.125], [3.846, 5.77, -4.76], [3.846, 1.923, -4.76], [0.0, 5.77, -4.76], [0.0, 1.923, -4.76], [5.77, 1.923, -3.4], [5.77, 5.77, -3.4], [1.923, 1.923, -3.4], [1.923, 5.77, -3.4], [5.77, 3.846, -2.04], [5.77, 7.693, -2.04], [1.923, 3.846, -2.04], [1.923, 7.693, -2.04], [0.0, 0.0, -0.68], [0.0, 3.846, -0.68], [3.846, 0.0, -0.68], [3.846, 3.846, -0.68], [0.0, 1.923, 0.68], [0.0, 5.77, 0.68], [3.846, 1.923, 0.68], [3.846, 5.77, 0.68], [1.923, 5.77, 2.04], [1.923, 1.923, 2.04], [5.77, 5.77, 2.04], [5.77, 1.923, 2.04], [1.923, 7.693, 3.4], [1.923, 3.846, 3.4], [5.77, 7.693, 3.4], [5.77, 3.846, 3.4], [3.846, 3.846, 4.76], [3.846, 0.0, 4.76], [0.0, 3.846, 4.76], [0.0, 0.0, 4.76], [3.858, 5.769, 6.119], [3.834, 1.923, 6.119], [7.681, 5.769, 6.121], [7.705, 1.923, 6.121], [1.924, 5.768, 7.446], [5.769, 1.921, 7.446], [5.768, 5.768, 7.507], [1.924, 1.922, 7.507], [1.922, 3.871, 8.815], [5.769, 0.025, 8.815], [5.771, 3.818, 8.815], [1.924, 7.664, 8.815], [3.847, 3.842, 10.196], [7.693, 7.689, 10.196], [7.692, 3.843, 10.198], [3.846, 7.69, 10.198], [1.924, 4.414, 11.817], [1.922, 7.117, 11.818], [5.771, 0.568, 11.817], [5.769, 3.27, 11.818], [0.564, 1.919, 11.862], [4.411, 5.765, 11.862], [7.128, 5.766, 11.862], [3.281, 1.92, 11.862], [7.693, 3.843, 13.056], [3.846, 7.689, 13.056], [3.846, 3.843, 13.062], [7.693, 7.689, 13.062], [3.23, 5.768, 14.246], [0.617, 5.763, 14.246], [7.076, 1.922, 14.246], [4.463, 1.917, 14.246], [1.921, 3.231, 14.249], [1.925, 0.608, 14.249], [5.771, 4.454, 14.249], [5.768, 7.078, 14.249], [3.846, 3.842, 15.461], [7.693, 7.689, 15.461], [7.693, 3.842, 15.476], [3.846, 7.689, 15.476], [0.618, 1.916, 16.68], [4.465, 5.762, 16.68], [5.765, 3.222, 16.685], [1.919, 7.068, 16.685], [1.927, 4.463, 16.685], [5.774, 0.616, 16.685], [7.074, 5.769, 16.68], [3.228, 1.923, 16.68], [7.693, 3.842, 17.892], [3.846, 7.689, 17.892], [3.846, 3.842, 17.912], [7.692, 7.689, 17.912], [4.464, 1.916, 19.126], [0.618, 5.762, 19.126], [1.919, 3.222, 19.122], [5.765, 7.069, 19.122], [5.773, 4.463, 19.122], [1.927, 0.616, 19.122], [3.228, 5.769, 19.126], [7.074, 1.923, 19.126], [3.846, 3.843, 20.331], [7.693, 7.689, 20.331], [7.692, 3.842, 20.346], [3.846, 7.689, 20.346]]}}, {"contact_face": "(110)", "contact_strains_percent": [1.1, -6.2], "area_angstrom2": 88.8, "formula": "B40Si105W72", "electron_barrier_eV": 0.5, "hole_barrier_eV": 0.62, "interface_energy_J_per_m2": 1.66, "k_mesh": [4, 2, 1], "largest_force_eV_per_angstrom": 0.053, "relaxation_settled": true, "thickest_mixed_layer_angstrom": 0.3, "contact_atoms": 112, "contact_atoms_over_3.6_angstrom_from_the_semiconductors": 71, "structure_from_the_learned_potential": {"lattice_angstrom": [[-7.693, 0.0, 0.0], [-3.846, -11.539, 0.0], [-3.934, -4.232, 38.826]], "species": ["W", "W", "W", "W", "W", "W", "W", "W", "W", "W", "W", "W", "W", "W", "W", "B", "B", "B", "B", "B", "B", "B", "B", "B", "B", "W", "W", "W", "W", "W", "Si", "Si", "Si", "Si", "W", "W", "Si", "Si", "Si", "Si", "Si", "Si", "Si", "Si", "Si", "Si", "Si", "Si", "Si", "Si", "Si", "Si", "Si", "Si", "Si", "Si", "Si", "Si", "Si", "Si", "Si", "Si", "Si", "Si", "Si", "Si", "Si", "Si", "Si", "Si", "Si", "Si", "Si", "Si", "Si", "Si", "Si", "Si", "Si", "Si", "Si", "Si", "Si", "Si", "Si", "Si", "Si", "Si", "Si", "Si", "Si", "Si", "Si", "Si", "Si", "Si", "Si", "Si", "Si", "Si", "Si", "Si", "Si", "Si", "Si", "Si", "Si", "Si", "Si", "Si", "Si", "Si", "Si", "Si", "Si", "Si", "Si", "Si", "Si", "Si", "Si", "Si", "Si", "Si", "Si", "Si", "Si", "Si", "Si", "Si", "Si", "Si", "Si", "Si", "Si", "Si", "Si", "W", "W", "W", "W", "W", "B", "B", "B", "B", "B", "B", "B", "B", "B", "B", "W", "W", "W", "W", "W", "W", "W", "W", "W", "W", "W", "W", "W", "W", "W", "W", "W", "W", "W", "W", "B", "B", "B", "B", "B", "B", "B", "B", "B", "B", "W", "W", "W", "W", "W", "W", "W", "W", "W", "W", "W", "W", "W", "W", "W", "W", "W", "W", "W", "W", "B", "B", "B", "B", "B", "B", "B", "B", "B", "B", "W", "W", "W", "W", "W"], "cartesian_positions_angstrom": [[-8.749, -4.281, -15.466], [-4.901, -11.198, -15.434], [-8.751, -8.893, -15.412], [-4.907, -6.574, -15.407], [-4.894, -1.96, -15.396], [-3.626, -4.253, -15.359], [-7.457, -11.184, -15.35], [-7.468, -6.573, -15.34], [-7.47, -1.946, -15.336], [-3.626, -8.863, -15.276], [-10.05, -11.247, -14.103], [-6.212, -4.243, -14.084], [-6.2, -8.863, -14.027], [-2.349, -2.006, -14.02], [-2.355, -6.668, -13.987], [-2.185, -4.384, -13.492], [-8.223, -5.335, -13.466], [-8.229, -9.947, -13.441], [-6.015, -11.367, -13.409], [-0.596, -0.693, -13.38], [-4.434, -3.024, -13.367], [-4.425, -7.599, -13.357], [-6.02, -2.079, -13.332], [-9.893, -8.942, -13.334], [-6.02, -6.71, -13.334], [-4.222, -5.341, -12.669], [-4.234, -9.987, -12.66], [-4.237, -0.708, -12.609], [-8.113, -3.101, -12.577], [-8.068, -7.679, -12.512], [-6.726, -10.144, -11.838], [-6.722, -5.316, -11.831], [-6.881, -0.751, -11.762], [-3.06, -3.158, -11.731], [-9.393, -5.382, -11.472], [-9.394, -10.059, -11.452], [-3.919, -6.466, -10.346], [-3.91, -8.902, -10.34], [-3.899, -1.549, -10.192], [-7.757, -2.312, -10.183], [-7.633, -8.892, -9.971], [-7.642, -6.535, -9.958], [-2.013, -5.738, -8.934], [-9.698, -9.632, -8.921], [-5.802, -2.025, -8.883], [-1.963, -1.805, -8.878], [-5.654, -9.49, -8.791], [-5.662, -5.894, -8.794], [-9.616, -7.682, -7.543], [-1.964, -3.791, -7.536], [-5.814, -0.046, -7.533], [-5.752, -3.903, -7.504], [-5.749, -11.472, -7.495], [-5.72, -7.692, -7.328], [-7.71, -7.692, -6.111], [-7.709, -3.855, -6.16], [-3.785, -7.692, -6.075], [-3.848, -3.858, -6.123], [-3.863, 0.01, -6.159], [-0.0, 0.011, -6.118], [-7.693, -5.77, -4.76], [-7.693, -1.923, -4.76], [-3.846, -5.77, -4.76], [-3.846, -1.923, -4.76], [-7.693, -9.616, -4.76], [-3.846, -9.616, -4.76], [-5.77, -9.616, -3.4], [-5.77, -5.77, -3.4], [-9.616, -9.616, -3.4], [-1.923, -5.77, -3.4], [-1.923, -1.923, -3.4], [-5.77, -1.923, -3.4], [-5.77, -7.693, -2.04], [-5.77, -3.846, -2.04], [-9.616, -7.693, -2.04], [-1.923, -3.846, -2.04], [-1.923, 0.0, -2.04], [-5.77, 0.0, -2.04], [0.0, 0.0, -0.68], [-3.846, -7.693, -0.68], [-3.846, 0.0, -0.68], [-7.693, -7.693, -0.68], [-7.693, -3.846, -0.68], [-3.846, -3.846, -0.68], [-3.846, -9.616, 0.68], [-3.846, -5.77, 0.68], [-7.693, -9.616, 0.68], [-7.693, -5.77, 0.68], [-7.693, -1.923, 0.68], [-3.846, -1.923, 0.68], [-5.77, -1.923, 2.04], [-9.616, -9.616, 2.04], [-1.923, -1.923, 2.04], [-5.77, -9.616, 2.04], [-5.77, -5.77, 2.04], [-1.923, -5.77, 2.04], [-5.77, 0.0, 3.4], [-9.616, -7.693, 3.4], [-1.923, 0.0, 3.4], [-5.77, -7.693, 3.4], [-5.77, -3.846, 3.4], [-1.923, -3.846, 3.4], [-3.846, -3.846, 4.76], [-3.846, 0.0, 4.76], [-7.693, -3.846, 4.76], [0.0, 0.0, 4.76], [-3.846, -7.693, 4.76], [-7.693, -7.693, 4.76], [-3.86, -1.924, 6.15], [-7.731, -9.617, 6.103], [-7.678, -1.913, 6.142], [-3.818, -9.615, 6.044], [-3.839, -5.784, 6.15], [-7.708, -5.77, 6.156], [-5.733, -9.615, 7.319], [-1.916, -1.865, 7.495], [-9.673, -9.623, 7.48], [-5.768, -5.836, 7.515], [-1.934, -5.724, 7.566], [-5.776, -1.976, 7.561], [-5.743, -11.406, 8.776], [-5.764, -7.843, 8.804], [-9.678, -7.709, 8.894], [-5.813, 0.003, 8.897], [-1.929, -3.731, 8.909], [-5.76, -3.96, 8.922], [-7.698, -10.863, 10.018], [-7.741, -8.431, 10.03], [-7.718, -4.206, 10.238], [-3.853, -3.512, 10.26], [-3.898, -11.524, 10.262], [-3.904, -7.758, 10.271], [-10.86, -9.654, 11.727], [-3.133, -5.176, 11.788], [-6.937, -2.626, 11.794], [-6.875, -7.25, 11.853], [-3.088, -0.557, 11.861], [-8.175, -9.549, 12.56], [-8.161, -4.951, 12.656], [-4.306, -2.647, 12.669], [-0.49, -0.333, 12.693], [-4.329, -7.267, 12.697], [-6.128, -8.64, 13.364], [-6.106, -4.007, 13.378], [-8.376, -7.234, 13.375], [-9.946, -10.937, 13.377], [-4.536, -0.303, 13.377], [-4.544, -9.553, 13.376], [-4.533, -4.936, 13.388], [-2.241, -6.34, 13.392], [-8.37, -2.628, 13.398], [-2.239, -1.75, 13.419], [-10.122, -8.551, 14.035], [-6.328, -10.819, 14.048], [-2.447, -3.933, 14.05], [-6.292, -1.596, 14.074], [-6.306, -6.19, 14.099], [-7.557, -8.484, 15.332], [-3.714, -10.782, 15.336], [-7.555, -3.863, 15.35], [-3.704, -1.556, 15.352], [-3.705, -6.173, 15.355], [-4.995, -8.508, 15.418], [-8.838, -10.819, 15.425], [-4.99, -3.888, 15.429], [-8.839, -6.208, 15.442], [-1.146, -1.586, 15.449], [-6.267, -6.17, 16.747], [-2.42, -3.861, 16.74], [-6.266, -1.551, 16.741], [-6.268, -10.787, 16.739], [-10.113, -8.48, 16.724], [-2.481, -6.16, 17.406], [-6.327, -3.849, 17.405], [-2.487, -1.537, 17.412], [-10.174, -10.776, 17.399], [-6.328, -8.467, 17.398], [-4.302, -5.073, 17.407], [-8.145, -2.767, 17.412], [-4.301, -0.457, 17.411], [-4.304, -9.688, 17.4], [-8.148, -7.385, 17.406], [-4.356, -7.359, 18.061], [-8.206, -5.045, 18.069], [-4.358, -2.738, 18.069], [-0.512, -0.427, 18.07], [-8.206, -9.66, 18.064], [-3.068, -5.052, 19.416], [-6.916, -2.741, 19.419], [-3.07, -0.435, 19.431], [-10.762, -9.668, 19.41], [-6.915, -7.36, 19.416], [-9.482, -7.336, 19.419], [-5.635, -5.027, 19.42], [-1.79, -2.718, 19.419], [-5.637, -0.41, 19.425], [-5.637, -9.645, 19.413], [-8.2, -5.049, 20.767], [-4.36, -2.734, 20.77], [-0.516, -0.432, 20.772], [-8.2, -9.67, 20.766], [-4.358, -7.351, 20.757], [-4.298, -5.077, 21.426], [-8.143, -2.767, 21.434], [-4.297, -0.464, 21.451], [-4.292, -9.702, 21.421], [-8.15, -7.379, 21.428], [-6.329, -3.848, 21.426], [-2.492, -1.539, 21.45], [-10.18, -10.771, 21.434], [-6.335, -8.465, 21.421], [-2.477, -6.159, 21.436], [-6.265, -6.175, 22.1], [-2.419, -3.859, 22.077], [-6.268, -1.557, 22.102], [-6.267, -10.784, 22.119], [-10.115, -8.481, 22.082]]}, "structure_relaxed_in_r2scan": {"lattice_angstrom": [[-7.693, 0.0, 0.0], [-3.846, -11.539, 0.0], [-3.917, -4.217, 38.815]], "species": ["W", "W", "W", "W", "W", "W", "W", "W", "W", "W", "W", "W", "W", "W", "W", "B", "B", "B", "B", "B", "B", "B", "B", "B", "B", "W", "W", "W", "W", "W", "Si", "Si", "Si", "Si", "W", "W", "Si", "Si", "Si", "Si", "Si", "Si", "Si", "Si", "Si", "Si", "Si", "Si", "Si", "Si", "Si", "Si", "Si", "Si", "Si", "Si", "Si", "Si", "Si", "Si", "Si", "Si", "Si", "Si", "Si", "Si", "Si", "Si", "Si", "Si", "Si", "Si", "Si", "Si", "Si", "Si", "Si", "Si", "Si", "Si", "Si", "Si", "Si", "Si", "Si", "Si", "Si", "Si", "Si", "Si", "Si", "Si", "Si", "Si", "Si", "Si", "Si", "Si", "Si", "Si", "Si", "Si", "Si", "Si", "Si", "Si", "Si", "Si", "Si", "Si", "Si", "Si", "Si", "Si", "Si", "Si", "Si", "Si", "Si", "Si", "Si", "Si", "Si", "Si", "Si", "Si", "Si", "Si", "Si", "Si", "Si", "Si", "Si", "Si", "Si", "Si", "Si", "W", "W", "W", "W", "W", "B", "B", "B", "B", "B", "B", "B", "B", "B", "B", "W", "W", "W", "W", "W", "W", "W", "W", "W", "W", "W", "W", "W", "W", "W", "W", "W", "W", "W", "W", "B", "B", "B", "B", "B", "B", "B", "B", "B", "B", "W", "W", "W", "W", "W", "W", "W", "W", "W", "W", "W", "W", "W", "W", "W", "W", "W", "W", "W", "W", "B", "B", "B", "B", "B", "B", "B", "B", "B", "B", "W", "W", "W", "W", "W"], "cartesian_positions_angstrom": [[-8.777, -4.299, -15.504], [-4.904, -11.203, -15.428], [-8.774, -8.9, -15.452], [-4.92, -6.576, -15.461], [-4.903, -1.971, -15.418], [-3.634, -4.246, -15.329], [-7.451, -11.176, -15.31], [-7.477, -6.569, -15.277], [-7.47, -1.944, -15.313], [-3.646, -8.852, -15.279], [-10.053, -11.269, -14.104], [-6.239, -4.271, -14.091], [-6.209, -8.86, -14.046], [-2.338, -2.012, -13.987], [-2.372, -6.684, -13.988], [-2.168, -4.391, -13.5], [-8.249, -5.324, -13.467], [-8.247, -9.934, -13.46], [-6.017, -11.395, -13.375], [-0.591, -0.703, -13.365], [-4.437, -3.038, -13.362], [-4.45, -7.604, -13.381], [-6.043, -2.113, -13.307], [-9.867, -8.979, -13.381], [-6.04, -6.708, -13.345], [-4.211, -5.343, -12.697], [-4.219, -9.965, -12.696], [-4.251, -0.708, -12.623], [-8.102, -3.113, -12.53], [-8.107, -7.681, -12.497], [-6.737, -10.15, -11.832], [-6.723, -5.316, -11.809], [-6.868, -0.773, -11.77], [-3.067, -3.171, -11.725], [-9.44, -5.403, -11.508], [-9.43, -10.049, -11.491], [-3.931, -6.478, -10.372], [-3.938, -8.92, -10.365], [-3.867, -1.588, -10.199], [-7.731, -2.276, -10.165], [-7.65, -8.909, -10.009], [-7.658, -6.529, -9.992], [-2.006, -5.742, -8.919], [-9.709, -9.632, -8.918], [-5.775, -2.008, -8.888], [-1.941, -1.811, -8.871], [-5.663, -9.498, -8.795], [-5.658, -5.895, -8.81], [-9.619, -7.689, -7.537], [-1.951, -3.793, -7.534], [-5.806, -0.042, -7.535], [-5.744, -3.902, -7.515], [-5.744, -11.475, -7.492], [-5.73, -7.692, -7.33], [-7.716, -7.692, -6.108], [-7.698, -3.856, -6.162], [-3.789, -7.692, -6.078], [-3.842, -3.856, -6.124], [-3.859, 0.012, -6.158], [0.006, 0.01, -6.116], [-7.693, -5.77, -4.76], [-7.693, -1.923, -4.76], [-3.846, -5.77, -4.76], [-3.846, -1.923, -4.76], [-7.693, -9.616, -4.76], [-3.846, -9.616, -4.76], [-5.77, -9.616, -3.4], [-5.77, -5.77, -3.4], [-9.616, -9.616, -3.4], [-1.923, -5.77, -3.4], [-1.923, -1.923, -3.4], [-5.77, -1.923, -3.4], [-5.77, -7.693, -2.04], [-5.77, -3.846, -2.04], [-9.616, -7.693, -2.04], [-1.923, -3.846, -2.04], [-1.923, 0.0, -2.04], [-5.77, 0.0, -2.04], [0.0, 0.0, -0.68], [-3.846, -7.693, -0.68], [-3.846, 0.0, -0.68], [-7.693, -7.693, -0.68], [-7.693, -3.846, -0.68], [-3.846, -3.846, -0.68], [-3.846, -9.616, 0.68], [-3.846, -5.77, 0.68], [-7.693, -9.616, 0.68], [-7.693, -5.77, 0.68], [-7.693, -1.923, 0.68], [-3.846, -1.923, 0.68], [-5.77, -1.923, 2.04], [-9.616, -9.616, 2.04], [-1.923, -1.923, 2.04], [-5.77, -9.616, 2.04], [-5.77, -5.77, 2.04], [-1.923, -5.77, 2.04], [-5.77, 0.0, 3.4], [-9.616, -7.693, 3.4], [-1.923, 0.0, 3.4], [-5.77, -7.693, 3.4], [-5.77, -3.846, 3.4], [-1.923, -3.846, 3.4], [-3.846, -3.846, 4.76], [-3.846, 0.0, 4.76], [-7.693, -3.846, 4.76], [0.0, 0.0, 4.76], [-3.846, -7.693, 4.76], [-7.693, -7.693, 4.76], [-3.868, -1.925, 6.149], [-7.736, -9.619, 6.112], [-7.675, -1.913, 6.142], [-3.808, -9.617, 6.044], [-3.834, -5.787, 6.149], [-7.706, -5.774, 6.156], [-5.725, -9.627, 7.314], [-1.919, -1.883, 7.481], [-9.676, -9.624, 7.495], [-5.765, -5.841, 7.511], [-1.93, -5.725, 7.568], [-5.779, -1.988, 7.571], [-5.752, -11.429, 8.76], [-5.753, -7.854, 8.796], [-9.684, -7.704, 8.906], [-5.83, -0.006, 8.906], [-1.947, -3.731, 8.91], [-5.78, -3.978, 8.93], [-7.704, -10.879, 10.024], [-7.733, -8.423, 10.028], [-7.741, -4.193, 10.243], [-3.872, -3.568, 10.271], [-3.928, -11.579, 10.27], [-3.91, -7.802, 10.289], [-10.843, -9.684, 11.732], [-3.134, -5.217, 11.763], [-6.939, -2.614, 11.77], [-6.89, -7.264, 11.849], [-3.102, -0.567, 11.848], [-8.187, -9.547, 12.624], [-8.16, -4.951, 12.678], [-4.312, -2.644, 12.695], [-0.494, -0.323, 12.719], [-4.344, -7.259, 12.724], [-6.114, -8.638, 13.348], [-6.09, -4.013, 13.349], [-8.369, -7.227, 13.389], [-9.943, -10.96, 13.361], [-4.53, -0.307, 13.372], [-4.541, -9.555, 13.38], [-4.522, -4.943, 13.379], [-2.238, -6.342, 13.384], [-8.363, -2.62, 13.395], [-2.23, -1.75, 13.407], [-10.125, -8.546, 14.01], [-6.325, -10.811, 14.029], [-2.435, -3.934, 14.021], [-6.283, -1.604, 14.057], [-6.3, -6.179, 14.105], [-7.547, -8.448, 15.315], [-3.699, -10.746, 15.314], [-7.539, -3.819, 15.319], [-3.687, -1.518, 15.311], [-3.687, -6.14, 15.32], [-4.996, -8.492, 15.434], [-8.841, -10.802, 15.443], [-4.984, -3.873, 15.451], [-8.838, -6.188, 15.444], [-1.139, -1.568, 15.455], [-6.254, -6.137, 16.745], [-2.41, -3.834, 16.729], [-6.25, -1.521, 16.734], [-6.254, -10.761, 16.733], [-10.109, -8.45, 16.718], [-2.503, -6.119, 17.392], [-6.343, -3.813, 17.392], [-2.508, -1.5, 17.391], [-10.194, -10.74, 17.39], [-6.351, -8.425, 17.382], [-4.274, -5.076, 17.392], [-8.116, -2.766, 17.395], [-4.27, -0.461, 17.386], [-4.273, -9.692, 17.387], [-8.119, -7.38, 17.385], [-4.352, -7.351, 18.047], [-8.209, -5.036, 18.053], [-4.354, -2.729, 18.053], [-0.508, -0.427, 18.055], [-8.207, -9.652, 18.04], [-3.063, -5.031, 19.406], [-6.907, -2.726, 19.4], [-3.062, -0.416, 19.4], [-10.755, -9.65, 19.4], [-6.913, -7.342, 19.398], [-9.482, -7.296, 19.415], [-5.633, -4.987, 19.424], [-1.784, -2.68, 19.419], [-5.63, -0.372, 19.423], [-5.633, -9.603, 19.407], [-8.201, -5.045, 20.768], [-4.363, -2.736, 20.763], [-0.521, -0.432, 20.763], [-8.209, -9.674, 20.751], [-4.365, -7.346, 20.75], [-4.26, -5.083, 21.432], [-8.094, -2.782, 21.435], [-4.251, -0.474, 21.437], [-4.244, -9.726, 21.424], [-8.12, -7.386, 21.424], [-6.351, -3.809, 21.432], [-2.531, -1.49, 21.439], [-10.223, -10.727, 21.432], [-6.385, -8.411, 21.41], [-2.506, -6.117, 21.436], [-6.259, -6.148, 22.087], [-2.4, -3.822, 22.07], [-6.258, -1.525, 22.071], [-6.255, -10.738, 22.09], [-10.104, -8.451, 22.064]]}}], "notes_on_the_results": {"notes": ["the search could add or remove atoms at the chemical potentials given, as if from a reservoir, and the interface energy includes what that gained; had the two crystals been their only source, with pure elements left over, the same cells would give 1.78 J/m², or less if those elements reacted in turn"]}, "run_times": ["structure search with the learned potential PET-MAD, 6 runs (127 to 217 atoms): 581 to 1,535 s each on 16 vCPUs (AMD EPYC, Intel Xeon).", "r²SCAN relaxation in our DFT code, 3 runs (132 to 217 atoms): 118 to 384 s each on 16 vCPUs (AMD EPYC).", "r²SCAN single point in our DFT code (217 atoms): 1,279 s on 16 vCPUs (AMD EPYC).", "r²SCAN single point in our DFT code, 2 runs (132 to 217 atoms): 187 to 213 s each on 16 vCPUs (AMD EPYC)."]}